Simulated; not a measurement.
{"formula": "FeNi15Cu4", "space_group": "P4/mmm", "property": "plasma frequency and Fermi velocity", "method": {"name": "r²SCAN", "program": "The DFT code and BoltzTraP2 26.3.1", "known_error": "In our tests on 28 metals, its plasma frequencies missed the measured ones by 13% in the median and were mostly too high, most of all in the magnets Fe and FeSn, at 1.7 and 2.6 times the measured."}, "notes": ["BoltzTraP2 interpolated the bands from 4300 irreducible k-points. The sums over the Fermi surface are at 300 K, without spin–orbit coupling. The plasma frequency is Drude's, unscreened. All electrons are taken to have one mean free path λ, which isn't calculated. Correlations that make electrons heavier are left out.", "These are the figures of the magnetic order that is given, and can change much with that order.", "The remaining notes are on the crystal's structure and ground state.", "r²SCAN puts the magnetic metals Cr, Fe and Co too low in energy beside many of their compounds, so one that has been made can seem unstable, most of all where that element is among its competing phases.", "r²SCAN can give a metal moments that are too large, or that the real one lacks, and can choose the wrong order."], "caution": "The crystal's structure or ground state is in some doubt; see the notes after the results.", "structure": {"cell": {"a": 3.503, "c": 17.484}, "sites": [["Fe", "1a", 0, 0, 0], ["Ni", "1c", 0.5, 0.5, 0], ["Ni", "2e", 0, 0.5, 0.5], ["Ni", "2h", 0.5, 0.5, 0.2], ["Ni", "2h", 0.5, 0.5, 0.4003], ["Ni", "4i", 0, 0.5, 0.0995], ["Ni", "4i", 0, 0.5, 0.3002], ["Cu", "2g", 0, 0, 0.2006], ["Cu", "2g", 0, 0, 0.3999]], "relaxed_in": "r²SCAN", "starting_structure": "a calculated one from the Alexandria database"}, "values": {"plasma_frequency_eV": 5.41, "rms_fermi_velocity_1e5_m_per_s": 4.1, "resistivity_times_mean_free_path_1e-16_ohm_m2": 9.34, "lowest_plasma_frequency_eV": 5.38, "highest_plasma_frequency_eV": 5.42, "resistivity_times_mean_free_path_along_best_axis_1e-16_ohm_m2": 8.96, "resistivity_times_mean_free_path_along_worst_axis_1e-16_ohm_m2": 10.2, "spin_polarisation_of_current_percent": 66}, "ground_state": {"method": "r²SCAN", "program": "dft", "energy_above_hull_meV_per_atom": 43, "magnetic_order": "ferromagnetic", "kind_of_order_is_decided_in_this_method": false}, "notes_on_the_results": {"notes": ["The plasma frequency is 5.42 eV in the ab plane and 5.38 along c, with a root mean square of 5.41.", "The resistivity times λ is 8.96 × 10⁻¹⁶ Ω m² in the ab plane and 10.2 along c, with a harmonic mean of 9.34.", "The mean plasma frequency is 4.92 eV for the majority spin and 2.24 eV for the minority spin, which add in squares. In these sums the two spins have 0.16 and 0.56 states per eV and atom, with root-mean-square velocities of 7.98 and 1.92 × 10⁵ m/s. With one relaxation time, the current's spin polarisation is 66%, in favour of the majority spin.", "The remaining notes are on the crystal's structure and ground state.", "The magnetic order is undecided, since the lowest states are too close to rank with confidence."]}, "run_times": {"this_property": ["r²SCAN single point with band energies, 48 runs (20 atoms, 1,024 k-points, spin-polarised): from 83 s (bands at 196 k-points) to 5.6 min (bands at 200 k-points) on 16 vCPUs (Intel Xeon), summing to 1.8 h.", "BoltzTraP2, band interpolation and Boltzmann transport, 5 runs (20 atoms): from 37 s (41 bands, 112 irreducible k-points) to 67 s (41 bands, 630 irreducible k-points) on 4 vCPUs (AMD EPYC), summing to 4.5 min.", "BoltzTraP2, band interpolation and Boltzmann transport (20 atoms, 41 bands, 4,300 irreducible k-points): 2.3 min on 32 vCPUs (AMD EPYC).", "Together these used 31 vCPU-hours."]}}